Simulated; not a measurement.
{"formula": "ScVO4", "space_group": "Cmcm", "property": "point defect", "of": {"defect": "N on O's site", "site": ["O", "8g", 0.24, 0.9752, 0.25]}, "method": {"name": "HSE06 supercell at one k-point, with the atoms held where r²SCAN left them after a search in PBEsol, and corrected for its size", "program": "VASP 6.6.1, with our DFT code for the band gap and the permittivities, and pydefect 0.10.1 for the correction"}, "notes": ["Charges from +1 to −1 were calculated, in a supercell of 72 atoms whose images lie 9.5 Å apart. There, at one mean-value k-point, away from Γ, VASP relaxed eleven defect structures with PBEsol, and then, with r²SCAN, the best at each charge that the defect held. A relaxation stops, often at its first step in the second functional, once it is predicted to gain under 4 meV more in the first or 8 meV in the second, and that gain is counted. One that runs out of steps may have up to 50 meV left. The size correction (after Kumagai and Oba) uses a static permittivity of 12.6 to 14.8 by axis. Of two sites it is on the one that is lowest at a charge of −1, by 0.12 eV in PBEsol. Its other charges were started only there, and on another site its levels may differ.", "Each charge's spin was chosen at a k-point that splits degenerate levels, and in PBEsol unless another came close there, so a higher one may be the true one. Only the nearest neighbours are listed, so longer bonds may be left out.", "In such a compound of V, HSE06's gap may be too wide as well as too narrow, and the levels' depths err with it.", "The remaining notes are on the crystal's structure and ground state.", "In our tests on thirteen oxides of pentavalent V, the gap in r²SCAN was from 13% narrower than the measured one to 30% wider, and more often wider."], "caution": "Some of these results are doubtful; see the notes after them.", "structure": {"cell": {"a": 5.682, "b": 8.43, "c": 6.518}, "sites": [["Sc", "4a", 0, 0, 0], ["V", "4c", 0, 0.3599, 0.25], ["O", "8f", 0, 0.2449, 0.0433], ["O", "8g", 0.24, 0.9752, 0.25]], "relaxed_in": "r²SCAN", "starting_structure": "a calculated one from the Open Quantum Materials Database"}, "values": {"host_band_gap_eV": 4.63, "stable_charges": [1, 0, -1], "transition_levels": [{"charges": "+1/0", "above_valence_band_eV": 1.31, "below_conduction_band_eV": 3.32}, {"charges": "0/-1", "above_valence_band_eV": 2.26, "below_conduction_band_eV": 2.36}]}, "ground_state": {"method": "r²SCAN", "program": "our DFT code", "energy_above_hull_meV_per_atom": 13, "magnetic_order": "none"}, "notes_on_the_results": {"notes": ["VASP then ran HSE06 on three of the defect's structures and on the perfect cell, with the atoms held. Those are the states that were stable in r²SCAN or might become so, and the hybrid hasn't tested any other charge. The valence-band top is the perfect cell's highest level, moved by r²SCAN's step from its k-point to the true top, and the gap of 4.6 eV is HSE06's by our DFT code.", "As the Fermi level rises through the gap, the defect's charge goes from +1 to 0, then −1. (+1/0) lies 1.31 eV above the valence-band top and 3.32 eV below the conduction-band bottom. (0/−1) lies 2.26 eV above the valence-band top and 2.36 eV below the conduction-band bottom.", "Counting from the valence-band top, the study from r²SCAN's energies, in the same gap, has (+1/0) at 1.20 eV; (0/−1) at 2.20 eV.", "At a charge of −1, it has 1 V at 1.73 Å and 2 Sc at 2.09 Å, where O had 1 V at 1.77 Å and 2 Sc at 2.14 Å. At a charge of 0, with one unpaired electron and 72% of the atoms' spin on one N, it has 1 V at 1.82 Å and 2 Sc at 2.19 Å, where O had 1 V at 1.77 Å and 2 Sc at 2.14 Å. At a charge of +1, with two unpaired electrons and 65% of the atoms' spin on one N, it has 1 V at 1.90 Å and 2 Sc at 2.40 Å, where O had 1 V at 1.77 Å and 2 Sc at 2.14 Å.", "At a charge of −1, HSE06 leaves a force of 0.7 eV/Å, net of any in the perfect cell, on an atom, so that state might gain up to some tenths of an eV by relaxing.", "The remaining notes are on the crystal's structure and ground state.", "The crystal lies 13 meV per atom above another structure of this formula, a measured one (COD 4501809) in space group I4_1/amd."], "on_the_method": {"known_error": "Only two deep acceptors' levels were checked, which were 0.06 and 0.13 eV deeper than measured."}}, "run_times": {"this_property": ["Our DFT code, r²SCAN single point (12 atoms, 60 k-points): 7 s on 4 vCPUs (AMD EPYC).", "Our DFT code, HSE06 single point with band energies (12 atoms, 45 k-points, bands at 5 k-points): 53 s on 16 vCPUs (AMD EPYC).", "Our DFT code, r²SCAN single point with band energies (12 atoms, 180 k-points, bands at 4 k-points): 8 s on 4 vCPUs (AMD EPYC).", "Our DFT code, r²SCAN DFPT Γ-point phonons, permittivity and Born charges with their ground state (12 atoms, 60 k-points, further k-points of its own for the field's response): 19 s on 16 vCPUs (AMD EPYC).", "pydefect, finite-size charge corrections, 12 runs: 2 to 4 s each on 4 vCPUs, summing to 29 s.", "Its runs, timed or not, include those on the perfect crystal, and the semilocal search for the defect's structures."]}}